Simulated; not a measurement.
{"formula": "LiNiNpS3", "space_group": "P2_1/m", "property": "relaxed structure and formation energy", "method": {"name": "r²SCAN", "program": "dft", "known_error": "On compounds of Pa to Cm in our tests, with or without rVV10, it missed over 50 measured formation enthalpies by 0.07 to 0.08 eV per atom and 147 volumes by 2.2% on average."}, "notes": ["A learned potential took the relaxation's first steps, and DFT finished it. No distortion of lower symmetry was looked for, except any that an order of spins or orbitals brings, so the crystal may be unstable against one.", "The values with spin–orbit coupling rest on a further run, with no atom moved and the spins started along c. All the others leave it out. With Pa to Cm we haven't tested the coupling's effect on the formation energy against measurement, and it can differ much between functionals and between programs.", "The hull is built from a list of measured and predicted phases of these elements, in the same method. Most of those were relaxed by a learned potential and then loosely by DFT, which in a few left the potential's cell as it was.", "In our tests the cohesive energies of 22 transition metals missed by 0.4 eV per atom on average, and a compound carries its elements' errors in proportion.", "In our tests the cohesive energies of Th to Cm missed by up to 1 eV per atom.", "The states at the Fermi level are averaged over about 0.1 eV.", "A label such as S1 counts that element's sites, in the structure's order.", "The formation energy is relative to bcc Li, ferromagnetic fcc Ni, α-Np and orthorhombic S₈.", "Our list of phases has no other structure of this formula, so none was compared.", "A partly filled 5f shell has several states in r²SCAN, and a calculation can end in one that is up to 0.1 eV per atom above the lowest, with another gap and another ranking of the magnetic orders.", "The moments on neptunium are the spins alone, without the orbital moment, which opposes the spin and is usually as large or larger. The real moments on neptunium, and their order, may be quite different, or they may vanish.", "Neptunium has no stable isotope, so this crystal is radioactive.", "r²SCAN puts the filled 5f levels of neptunium too high and the empty ones too low, which can close a gap.", "Without a U, r²SCAN can turn an insulating sulfide or selenide with moments into a metal, as r²SCAN did GaV₄S₈ in our tests, though most such metals had no gap in HSE06 either.", "r²SCAN can give a metal moments that are too large, or that the real one lacks, and can choose the wrong order."], "caution": "Some of these results are doubtful; see the notes after them.", "values": {"formation_energy_eV_per_atom": -1.381, "energy_above_hull_meV_per_atom": 68, "cohesive_energy_eV_per_atom": 4.62, "band_gap_eV": 0.0, "states_at_fermi_level_per_eV_per_atom": 0.37, "unenhanced_sommerfeld_coefficient_mJ_per_K2_per_mol_of_atoms": 0.86, "density_g_per_cm3": 5.14, "volume_Å3_per_atom": 21.46, "magnetic_order": "antiferromagnetic", "kind_of_order_is_decided_in_this_method": false, "net_moment_μB_per_formula_unit": 0.0, "formation_energy_with_spin_orbit_eV_per_atom": -1.363, "band_gap_with_spin_orbit_eV": 0.0, "states_at_fermi_level_with_spin_orbit_per_eV_per_atom": 0.39, "dimensions_of_bonding": 3, "is_polar": false, "nearest_neighbours_Å": {"Ni–S": 2.26, "Li–S": 2.63, "Np–S": 2.67}, "neighbours": {"Li": "5 S (3 at 2.63 and 2 at 2.66 Å) [LiS₅ square pyramid]", "Ni": "4 S (1 at 2.26, 2 at 2.27 and 1 at 2.30 Å) and 2 Ni at 2.61 Å [NiS₄ tetrahedron, angles 106 to 116°]", "Np": "6 S at 2.67 to 2.80 Å [NpS₆ octahedron, angles 85 to 102°]", "S1": "1 Ni at 2.30 Å, 3 Li (1 at 2.63 and 2 at 2.66 Å) and 2 Np at 2.73 Å", "S2": "2 Li at 2.63 Å and 3 Np (2 at 2.77 and 1 at 2.80 Å)", "S3": "3 Ni (1 at 2.26 and 2 at 2.27 Å) and 1 Np at 2.67 Å"}, "shortest_distances_of_other_pairs_Å": {"Ni–Np": 3.26, "Li–Li": 3.63, "Li–Np": 3.78, "Np–Np": 3.85, "Li–Ni": 3.87}, "lowest_mixture_of_other_formulas": [{"formula": "Np2S3", "space_group": "Pnma", "share_of_atoms": 0.417, "formation_energy_eV_per_atom": -2.181, "structure_is_from": "the Materials Project"}, {"formula": "NiS", "space_group": "P6_3/mmc", "share_of_atoms": 0.333, "formation_energy_eV_per_atom": -0.486}, {"formula": "Li2S", "space_group": "Fm-3m", "share_of_atoms": 0.25, "formation_energy_eV_per_atom": -1.511, "structure_is_from": "the Materials Project"}], "energy_above_that_mixture_meV_per_atom": 68}, "structure": {"cell": {"a": 7.531, "b": 3.851, "c": 9.026, "beta": 100.31}, "sites": [["Li", "2e", 0.1577, 0.25, 0.1347], ["Ni", "2e", 0.0798, 0.25, 0.5841], ["Np", "2e", 0.6666, 0.25, 0.1736], ["S", "2e", 0.0788, 0.25, 0.8384], ["S", "2e", 0.6024, 0.25, 0.8578], ["S", "2e", 0.7864, 0.25, 0.4705]], "relaxed_in": "r²SCAN", "before_relaxation": {"source": "a calculated one from the Alexandria database", "space_group": "P2_1/m", "cell": {"a": 7.409, "b": 3.81, "c": 9.091, "beta": 102.78}, "sites": [["Li", "2e", 0.1672, 0.25, 0.1334], ["Ni", "2e", 0.0832, 0.25, 0.5857], ["Np", "2e", 0.6792, 0.25, 0.1692], ["S", "2e", 0.0725, 0.25, 0.8398], ["S", "2e", 0.5893, 0.25, 0.8577], ["S", "2e", 0.7835, 0.25, 0.4632]]}}, "notes_on_the_results": {"notes": ["Through its 5 S, Li shares edges with 4 Li and 4 Np, and corners with 3 Ni and 4 Np. Through its 4 S, Ni shares edges with 2 Ni and 2 Np, and corners with 3 Li, 2 Ni (Ni–S–Ni 116°) and 1 Np. Through its 6 S, Np shares edges with 4 Li, 2 Ni and 4 Np, and corners with 4 Li and 1 Ni.", "The magnetic order is undecided, since the lowest states are too close to rank with confidence."]}, "run_times": {"relaxation_and_ground_state": ["The learned potential PET-OMat, first guess at the structure, which DFT may not use (12 atoms): 6 s on 4 vCPUs (AMD EPYC).", "r²SCAN single point (12 atoms, 36 k-points, spin-polarised): 4.3 min on 4 vCPUs (Intel Xeon).", "r²SCAN single point, 31 runs (spin-polarised): from 25 s (24 atoms, 72 k-points, light settings) to 15 min (24 atoms, 180 k-points) on 16 vCPUs (Intel Xeon), summing to 1.9 h.", "r²SCAN relaxation (12 atoms, 150 k-points, spin-polarised, 9 steps): 3.9 min on 16 vCPUs (Intel Xeon).", "r²SCAN relaxation (24 atoms, 80 k-points, spin-polarised, 9 steps): 29 min on 32 vCPUs (Intel Xeon).", "r²SCAN single point, with its SCF unconverged (24 atoms, 60 k-points, spin-polarised, light settings): 3.3 min on 16 vCPUs (Intel Xeon).", "r²SCAN relaxation, with its SCF unconverged (24 atoms, 80 k-points, spin-polarised): 4.3 min on 16 vCPUs (Intel Xeon).", "r²SCAN single point with band energies (24 atoms, 180 k-points, bands at 157 k-points, spin-polarised): 20 min on 16 vCPUs (Intel Xeon).", "r²SCAN single point with density of states (24 atoms, 42 k-points, 336-point k-mesh for the density of states, spin-polarised): 9.0 min on 16 vCPUs (Intel Xeon).", "r²SCAN+SOC single point with density of states (24 atoms, 42 k-points, 336-point k-mesh for the density of states): 97 min on 16 vCPUs (Intel Xeon).", "Together these used 84 vCPU-hours."]}}